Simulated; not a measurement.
{"formula": "K2AgNbS4", "space_group": "Fddd", "property": "orbital make-up of the electronic states", "method": {"name": "r²SCAN+rVV10, with Löwdin's projections of the states", "program": "our DFT code", "known_error": "In our tests on 61 crystals, our DFT code and VASP agreed within 0.05 eV on a centre and 1 point on a share nine times in ten, but another choice of orbitals often changes a share by 10 to 60% of itself, and typically moves a centre by 0.1 eV, or by 0.3 for an early metal's d and 0.7 for a metal's p."}, "notes": ["Our DFT code projects the states on free atoms' orbitals, made orthogonal by Löwdin's method, and our own script averages over energy, so counts and shares are approximate.", "A shell's centre is the mean energy of the middle 80% of its filled states, over all its element's atoms, and its marks are the means around their 10% and 90% points. Its count includes its share of the bonds, so a formally empty shell has one too.", "Energies are from the valence-band top, and states are counted down to −12 eV, or −17 for K 3p, Nb 4d and S 3p. A shell may have gaps between its marks, so its centre is a mean and needn't be a level. Weight in a distant band can pull a mark far out, and the centre too.", "The shares of the highest filled and the lowest empty state are means over any states that are degenerate with them. Those within 0.3 eV can differ, since a flatter band nearby can outweigh that state.", "The rest of the states lies in shells that aren't named, such as most elements' outer s, or in no orbital, as between the atoms. Most metals' empty p shells aren't projected on, so their neighbours' counts and shares take in part of that weight.", "The remaining notes are on the crystal's structure and ground state.", "A crystal with this formula and space group has been made, but this one began from another, predicted structure, and needn't have the same arrangement of atoms.", "r²SCAN+rVV10 puts Cu's and Ag's filled d levels too high, so such a compound's gap is typically 0.6 to 1.1 eV too narrow, and can close."], "values": {"filled_shells": {"K 3p": {"electrons_per_atom": 6.0, "centre_eV": -13.9, "lower_mark_eV": -14.0, "upper_mark_eV": -13.8}, "Ag 4d": {"electrons_per_atom": 9.7, "centre_eV": -4.06, "lower_mark_eV": -4.9, "upper_mark_eV": -1.7}, "Nb 4d": {"electrons_per_atom": 4.0, "centre_eV": null, "lower_mark_eV": null, "upper_mark_eV": -1.9}, "S 3p": {"electrons_per_atom": 4.7, "centre_eV": -2.43, "lower_mark_eV": -4.4, "upper_mark_eV": -0.8}}, "shares_within_0.3_eV_of_the_valence_band_top_percent": {"S 3p": 82, "Ag 4d": 13, "Nb 4d": 3, "the rest": 3}, "shares_within_0.3_eV_of_the_conduction_band_bottom_percent": {"Nb 4d": 58, "S 3p": 29, "Ag 4d": 2, "the rest": 11}, "shares_of_the_highest_filled_state_percent": {"S 3p": 82, "Ag 4d": 13, "Nb 4d": 3, "the rest": 2}, "shares_of_the_lowest_empty_state_percent": {"Nb 4d": 60, "S 3p": 20, "Ag 4d": 1, "the rest": 19}}, "structure": {"origin_choice": 2, "cell": {"a": 5.804, "b": 13.043, "c": 23.17}, "sites": [["K", "16g", 0.125, 0.125, 0.3035], ["Ag", "8a", 0.125, 0.125, 0.125], ["Nb", "8b", 0.125, 0.125, 0.625], ["S", "32h", 0.0962, 0.2694, 0.8181]], "relaxed_in": "r²SCAN+rVV10", "starting_structure": "a calculated one from the Alexandria database"}, "ground_state": {"method": "r²SCAN+rVV10", "program": "our DFT code", "energy_above_hull_meV_per_atom": 37, "magnetic_order": "none"}, "notes_on_the_results": {"notes": ["Part of Nb 4d lies far down, among the s bands, which pull its lower mark down to −8.9 eV, and can pull its centre too, which comes out at −3.23 eV, so neither is given as a value.", "The highest energy at which K 3p holds most of the states is −13.83 eV, and the next band begins 0.90 eV above that.", "The remaining notes are on the crystal's structure and ground state.", "The crystal lies 37 meV per atom above another structure of this formula, one from the Materials Project in space group Fddd too but with its atoms arranged differently."]}, "run_times": {"this_property": ["Our DFT code, r²SCAN+rVV10 single point with density of states (16 atoms, 5×5×5 k-mesh, 11×11×11 k-mesh for the density of states): 1.7 min on 16 vCPUs (Intel Xeon)."]}}